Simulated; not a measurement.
{"formula": "K(H3PO4)(H2PO4)", "space_group": "P2_1/c", "property": "lattice thermal conductivity", "of": {"temperature_K": 600}, "method": {"name": "the phonons' Boltzmann equation with three-phonon, four-phonon and isotope scattering, and wave-like tunnelling between branches, on forces from r²SCAN", "program": "The DFT code, phono3py 4.13 and FourPhonon 1.3, with our own scripts for the force constants", "known_error": "In our tests near 300 K, some in PBEsol, crystals that were too anharmonic for this method or had imaginary modes came out at 0.3 to 4 times the measured value."}, "notes": ["The crystal is taken as perfectly ordered, and any mixing of its elements on one kind of site, as in a solid solution, would usually lower the conductivity, and greatly if their masses differ widely.", "An element's sites are numbered in the order in which the structure lists them.", "Wavevectors q are in the reciprocal axes of the conventional cell.", "The remaining notes are on the crystal's structure and ground state.", "The gap in r²SCAN is typically 20 to 30% too narrow, by our tests."], "caution": "Some of these results are doubtful; see the notes after them.", "structure": {"cell": {"a": 7.86, "b": 10.654, "c": 9.596, "beta": 114.74}, "sites": [["K", "4e", 0.2141, 0.1262, 0.1349], ["H", "4e", 0.0215, 0.708, 0.6773], ["H", "4e", 0.1247, 0.0301, 0.4504], ["H", "4e", 0.3036, 0.581, 0.3688], ["H", "4e", 0.4379, 0.077, 0.694], ["H", "4e", 0.4307, 0.7444, 0.0194], ["P", "4e", 0.1171, 0.068, 0.7285], ["P", "4e", 0.3475, 0.7221, 0.711], ["O", "4e", 0.0727, 0.4953, 0.8386], ["O", "4e", 0.0842, 0.1999, 0.7788], ["O", "4e", 0.1408, 0.7113, 0.6093], ["O", "4e", 0.2079, 0.0764, 0.6184], ["O", "4e", 0.243, 0.4996, 0.3816], ["O", "4e", 0.4008, 0.7023, 0.3575], ["O", "4e", 0.4233, 0.5835, 0.7513], ["O", "4e", 0.4571, 0.7137, 0.1257]], "relaxed_in": "r²SCAN", "starting_structure": "a calculated one from the Materials Project"}, "values": {"conductivity_W_per_m_K": null}, "ground_state": {"method": "r²SCAN", "program": "dft", "energy_above_hull_meV_per_atom": 0, "magnetic_order": "none"}, "notes_on_the_results": {"notes": ["The conductivity isn't settled, since at 600 K the calculated widths of its phonons are on average 43.6% of their frequencies, counting none as over 100%, and we trust this perturbation theory only up to 8%. Without four-phonon scattering, whose calculated rates are unsure once they are so high, the mean width would be 10.7%. The fitted force constants give no imaginary phonon.", "The solution itself came to 2.16 W/(m K), as a mean over directions. That and the figures below may be far off, and count as no values. In our tests, crystals that were too anharmonic mostly came out at 0.4 to 0.9 times their measured conductivities, but CuI at 4 times. The force constants were fitted to the forces in 70 randomly displaced supercells, with Born charges found by perturbation theory with r²SCAN.", "By direction, the solution came to 2.30 W/(m K) along a, 1.83 along b and 2.38 along c.", "The heat capacity is 2.66 MJ/(m³ K). In displacements as large as classical thermal motion's, the cubic forces are 22% of the harmonic ones. The strongest bonds set that figure, which says little of a loosely held atom. Over all the modes, most of which carry little heat, the phonons' widths are on average 43.6% of their frequencies, and would be 10.7% without four-phonon scattering. Four-phonon collisions make 46% of the scattering of those that carry the heat.", "Half of the heat is carried by phonons below 68 cm⁻¹, and nine tenths below 499, in a spectrum that reaches 3194 and whose widest gap runs from 1968 to 2653. Half is carried by free paths of over 0.30 nm, in modes that hold 1.1% of the heat capacity. Half is carried by phonons that are faster than 1.7 km/s, and half by those that live longer than 0.19 ps. These medians follow whichever modes still carry the heat, so more scattering can raise them.", "By frequency, in steps of 100 cm⁻¹ from zero, the shares of the heat are 53, 19, 13, 2, 3, 5, 0, 0, 0 and 1%, with 4% above 1000. By branch, counted from the lowest at each wavevector, the first 6 carry 25, 17, 4, 1, 1 and 0%, and the other 186 together 52%.", "These are the 8 modes with the largest shares of the heat on this mesh of 75 wavevectors, each with its number of equivalent wavevectors, its frequency, speed and lifetime, and their joint share: branch 1 at q = (0, 0, 1/5), ×2, 13 cm⁻¹, 2.4 km/s, 3.0 ps, 7.0%; branch 2 at q = (0, 0, 1/5), ×2, 15 cm⁻¹, 1.9 km/s, 3.8 ps, 5.9%; branch 1 at q = (1/5, 0, 0), ×2, 16 cm⁻¹, 1.7 km/s, 2.5 ps, 3.6%; branch 1 at q = (1/5, 0, −1/5), ×2, 19 cm⁻¹, 2.1 km/s, 1.5 ps, 3.4%; branch 1 at q = (0, 1/3, 1/5), ×4, 23 cm⁻¹, 1.6 km/s, 1.1 ps, 2.9%; branch 3 at q = (0, 0, 1/5), ×2, 29 cm⁻¹, 3.1 km/s, 0.73 ps, 2.9%; branch 2 at q = (0, 1/3, 0), ×2, 23 cm⁻¹, 2.0 km/s, 0.96 ps, 2.6%; branch 1 at q = (0, 1/3, 0), ×2, 18 cm⁻¹, 1.7 km/s, 1.2 ps, 2.3%. The modes nearest Γ also stand for the longer waves that the mesh misses, so their shares, and those of the lowest frequencies, depend on the mesh. The four-phonon rates are sampled at random, so the lifetime and share of a mode that is scattered mostly that way can be far off.", "It would be 4% higher without four-phonon scattering, the same with one isotope of each element, and the same by relaxation times, which treat every collision as resisting the flow. Tunnelling between modes gives 98% of it, or 2.1 W/(m K), which is left out of the shares of the heat above. In grains of 100 nm, whose walls scatter every phonon, it is 2.16 W/(m K), or 100% as much. That includes 2.1 W/(m K) of tunnelling, which was calculated again with the walls' scattering added to the modes' widths. Of the heat in those grains, tunnelling aside, half is carried below 79 cm⁻¹ and nine tenths below 500, and the lowest three branches carry 45%. With tunnelling, the conductivity within such a grain is 2.30 W/(m K) along a, 1.83 along b and 2.38 along c. Tunnelling isn't calculated again for the mean values without four-phonon scattering and with one isotope of each element, but is held at 2.1 W/(m K).", "By the fitted force constants, the lowest optical mode at Γ is 35 cm⁻¹, with 75% of its kinetic energy on O (20% on O5 and 19% on O1) and 20% on P (13% on P2); and the lowest mode of the waves that double the cell, at q = (0, 1/2, 0), is 26 cm⁻¹, with 61% of its kinetic energy on O, 26% on P (14% on P2 and 12% on P1) and 10% on K. Under 40 cm⁻¹ the fit can be off by tens of cm⁻¹, and can hide a weak instability. A mode can be low because its atoms are heavy, so these shares needn't show which atom is held most loosely.", "At 600 K its phonons are strongly damped. Heat then also shifts their frequencies, which is left out, and can change the value by a third or more. The widths and the four-phonon share may be too high, and the conductivity too low, since the crystal has stiff bonds, with phonons up to 3194 cm⁻¹, and where such bonds swing, as in a molecular ion, this method can overstate four-phonon scattering. Hydrogen's zero-point motion is large, and its effect on the force constants is left out. In our test, r²SCAN gave LiH 1.5 times its measured conductivity, and NaH 3 times a pressed pellet's.", "A separate calculation of its harmonic spectrum, by frozen waves, found no imaginary mode at its own wavevectors."]}, "run_times": {"this_property": ["Drawing of randomly displaced supercells: 13 s on 4 vCPUs (Intel Xeon).", "r²SCAN single point, 74 runs: from 6 s (192 atoms, 1 k-point) to 62 s (320 atoms, 2 k-points) on 16 vCPUs, summing to 26 min.", "r²SCAN DFPT permittivity and Born charges with their ground state (64 atoms, 20 k-points, further k-points of its own for the field's response): 27 s on 16 vCPUs (AMD EPYC).", "phono3py and FourPhonon, phonon Boltzmann transport with three-phonon scattering and randomly sampled four-phonon processes, after a fit of force constants to given forces (64 atoms, 75 three-phonon q-points): 44 min on 32 vCPUs (AMD EPYC).", "Together these used 30 vCPU-hours."]}}